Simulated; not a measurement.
{"series": "Exchange of hydroxide, oxide or water for C₂H₂O₄, to give Nb(V) with n × oxalate, at a net charge of 0", "what_changes": "the number of ligands, n", "about": "These values are gathered from the members' own records, and the series may have further members that aren't given here. A pair of members is compared in the methods that have both. The methods disagree on it if two put it in opposite orders, each by more than any stated margin, and it's otherwise too close to tell if one is within that margin. Signs are counted likewise. A percentage is null where the mean size is within the margin. Agreement between methods doesn't show that they're right.", "quantities": [{"quantity": "log₁₀ K of exchange, with 12 outer waters", "methods_and_checks": ["Single points in def2-TZVPD and SMD water, with any CCSD(T) in a local approximation (DLPNO) and near its basis limit, on B3LYP-D4's structures and vibrations of the lowest forms that a learned potential proposed, at 25 °C. Any CCSD(T) has ωB97M-V's outer waters. All methods share their arrangements, which scatter by about 6 kJ/mol a solute, so small differences between members may be chance. We found too few measured constants of this sort to check it. As a rough guide, this is the check of our binding constants. Against 553 binding constants that were measured, or follow from measured constants, ωB97M-V's values with 12 outer waters were 2.5 powers of ten off on average (50% of their mean size), with a mean error of +1.8.", "The local approximation can err more for a metal's oxo ions than for other species. On seven such reactions it was within 0.04 eV of canonical CCSD(T) for four, and off by 1.0, 2.2 and 2.3 powers of ten for the rest, the last being for HMnO₄'s pKa with no outer waters, which it puts at −2.0 against the canonical −4.3 (about 50% off)."], "members": [{"member": "n = 1", "note": "[NbO(OH)₃(H₂O)₂] + C₂H₂O₄ ⇌ [NbO(C₂O₄)(OH)(H₂O)₂] + 2 H₂O.", "ωB97M-V": 8.2, "PBE0-D3(BJ)": 9.5, "r²SCAN-D4": 7.5, "CCSD(T)": 9.3}, {"member": "n = 2", "note": "[NbO(C₂O₄)(OH)(H₂O)₂] + C₂H₂O₄ ⇌ [NbO(C₂HO₄)(C₂O₄)(H₂O)₂] + H₂O.", "ωB97M-V": 0.1, "PBE0-D3(BJ)": -0.6, "r²SCAN-D4": -0.4, "CCSD(T)": 0.6}], "agreement": {"margin": 0.5, "all methods": {"on_each_member's_sign": {"agree": 1, "disagree": 1}, "on_each_pair's_order": {"agree": 1, "disagree": 0}}, "PBE0-D3(BJ) against ωB97M-V": {"on_each_member's_sign": {"agree": 1, "disagree": 0, "too_close_to_tell": 1}, "on_each_pair's_order": {"agree": 1, "disagree": 0}, "mean_difference": 0.3, "mean_absolute_difference_as_percent_of_the_mean_size": 24.1, "mean_absolute_difference_in_changes_between_members_as_percent_of_their_mean_size": 24.7}, "r²SCAN-D4 against ωB97M-V": {"on_each_member's_sign": {"agree": 1, "disagree": 0, "too_close_to_tell": 1}, "on_each_pair's_order": {"agree": 1, "disagree": 0}, "mean_difference": -0.6, "mean_absolute_difference_as_percent_of_the_mean_size": 14.5, "mean_absolute_difference_in_changes_between_members_as_percent_of_their_mean_size": 2.5}, "CCSD(T) against ωB97M-V": {"on_each_member's_sign": {"agree": 1, "disagree": 0, "too_close_to_tell": 1}, "on_each_pair's_order": {"agree": 1, "disagree": 0}, "mean_difference": 0.8, "mean_absolute_difference_as_percent_of_the_mean_size": 19.3, "mean_absolute_difference_in_changes_between_members_as_percent_of_their_mean_size": 7.4}}}, {"quantity": "log₁₀ K of exchange, with no outer waters", "methods_and_checks": ["Single points in def2-TZVPD and SMD water, with any CCSD(T) in a local approximation (DLPNO) and near its basis limit, on B3LYP-D4's structures and vibrations of the lowest forms that a learned potential proposed, at 25 °C. Each species' form was chosen by ωB97M-V, allowing for outer waters, and so needn't be its lowest without them, or in another method. We found too few measured constants of this sort to check it. As a rough guide, this is the check of our binding constants. Against 553 binding constants that were measured, or follow from measured constants, ωB97M-V's values with no outer waters were 9.3 powers of ten off on average (185% of their mean size), with a mean error of +9.3.", "The local approximation can err more for a metal's oxo ions than for other species. On seven such reactions it was within 0.04 eV of canonical CCSD(T) for four, and off by 1.0, 2.2 and 2.3 powers of ten for the rest, the last being for HMnO₄'s pKa with no outer waters, which it puts at −2.0 against the canonical −4.3 (about 50% off)."], "members": [{"member": "n = 1", "note": "[NbO(OH)₃(H₂O)₂] + C₂H₂O₄ ⇌ [NbO(C₂O₄)(OH)(H₂O)₂] + 2 H₂O.", "ωB97M-V": 8.7, "PBE0-D3(BJ)": 8.8, "r²SCAN-D4": 8.2, "LC-ωPBE-D3(BJ)": 9.5, "CCSD(T)": 9.8}, {"member": "n = 2", "note": "[NbO(C₂O₄)(OH)(H₂O)₂] + C₂H₂O₄ ⇌ [NbO(C₂HO₄)(C₂O₄)(H₂O)₂] + H₂O.", "ωB97M-V": 0.4, "PBE0-D3(BJ)": -0.3, "r²SCAN-D4": 0.5, "LC-ωPBE-D3(BJ)": 0.2, "CCSD(T)": 0.9}], "agreement": {"margin": 0.5, "all methods": {"on_each_member's_sign": {"agree": 1, "disagree": 0, "too_close_to_tell": 1}, "on_each_pair's_order": {"agree": 1, "disagree": 0}}, "PBE0-D3(BJ) against ωB97M-V": {"on_each_member's_sign": {"agree": 1, "disagree": 0, "too_close_to_tell": 1}, "on_each_pair's_order": {"agree": 1, "disagree": 0}, "mean_difference": -0.3, "mean_absolute_difference_as_percent_of_the_mean_size": 8.8, "mean_absolute_difference_in_changes_between_members_as_percent_of_their_mean_size": 9.6}, "r²SCAN-D4 against ωB97M-V": {"on_each_member's_sign": {"agree": 1, "disagree": 0, "too_close_to_tell": 1}, "on_each_pair's_order": {"agree": 1, "disagree": 0}, "mean_difference": -0.2, "mean_absolute_difference_as_percent_of_the_mean_size": 6.6, "mean_absolute_difference_in_changes_between_members_as_percent_of_their_mean_size": 7.2}, "LC-ωPBE-D3(BJ) against ωB97M-V": {"on_each_member's_sign": {"agree": 1, "disagree": 0, "too_close_to_tell": 1}, "on_each_pair's_order": {"agree": 1, "disagree": 0}, "mean_difference": 0.3, "mean_absolute_difference_as_percent_of_the_mean_size": 11.0, "mean_absolute_difference_in_changes_between_members_as_percent_of_their_mean_size": 12.0}, "CCSD(T) against ωB97M-V": {"on_each_member's_sign": {"agree": 1, "disagree": 0, "too_close_to_tell": 1}, "on_each_pair's_order": {"agree": 1, "disagree": 0}, "mean_difference": 0.8, "mean_absolute_difference_as_percent_of_the_mean_size": 17.6, "mean_absolute_difference_in_changes_between_members_as_percent_of_their_mean_size": 7.2}}}, {"quantity": "the product's shortest bond from the centre to that ligand, in Å", "methods_and_checks": ["B3LYP-D4 in C-PCM water, with no outer waters. Each species' form was chosen by ωB97M-V, allowing for outer waters, and so needn't be its lowest without them, or in another method."], "members": [{"member": "n = 1", "note": "In [NbO(C₂O₄)(OH)(H₂O)₂].", "B3LYP-D4": 2.055}, {"member": "n = 2", "note": "In [NbO(C₂HO₄)(C₂O₄)(H₂O)₂].", "B3LYP-D4": 2.079}]}]}